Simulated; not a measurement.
{"formula": "Li4NH", "space_group": "I4_1/a", "property": "spin–orbit splittings at the band edges", "method": {"name": "r²SCAN with spin–orbit coupling", "program": "dft", "known_error": "In our tests on 11 semiconductors with no atom heavier than tellurium, r²SCAN's split-off energies were typically 5% under the measured ones (in Carrier and Wei, arXiv:cond-mat/0403409), while its gaps are usually too narrow, and its spin splittings have had only one test against measurement (Sakano et al., arXiv:1205.3005)."}, "notes": ["The bands, and so the gap, were made self-consistent with spin–orbit coupling, with no atom moved.", "The crystal has an inversion, which with time reversal keeps every level twofold, so no band's spins are split.", "Coordinates of k are in the reciprocal axes of the conventional cell.", "The remaining notes are on the crystal's structure and ground state.", "The gap in r²SCAN is typically 20 to 30% too narrow, by our tests."], "structure": {"origin_choice": 2, "cell": {"a": 4.831, "c": 9.832}, "sites": [["Li", "16f", 0.1922, 0.0441, 0.2824], ["N", "4a", 0, 0.25, 0.125], ["H", "4b", 0, 0.25, 0.625]], "relaxed_in": "r²SCAN", "starting_structure": "a measured one from the Crystallography Open Database"}, "values": {"r²SCAN_gap_without_the_coupling_eV": 2.47, "r²SCAN_gap_with_the_coupling_eV": 2.47, "valence_top_at": "near k = (0.36, 0.43, 0.42)", "conduction_bottom_at": "Γ", "valence_spin_splitting_meV": 0, "valence_spin_splitting_coefficient_α_eV_Å": 0, "conduction_spin_splitting_meV": 0, "conduction_spin_splitting_coefficient_α_eV_Å": 0}, "ground_state": {"method": "r²SCAN", "program": "dft", "energy_above_hull_meV_per_atom": 0, "magnetic_order": "none"}, "notes_on_the_results": {"notes": ["Without the coupling, neither edge is a threefold level that lies clear of the other bands, so no split-off energy is given."]}, "run_times": {"this_property": ["r²SCAN+SOC single point with band energies (12 atoms, 75 k-points, with a search for the band edges over many further k-points): 5 s on 16 vCPUs (AMD EPYC)."]}}